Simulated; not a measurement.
{"formula": "BaGd2O4", "space_group": "Fd-3m", "property": "surface energy and band edges", "of": {"face": "(1 1 0)", "terminations": ["half a plane of O, with Gd at 0.28 Å beneath it as cut", "half a plane of O, with BaGdO2 at 1.50 Å beneath it as cut"]}, "method": {"name": "r²SCAN on a slab", "program": "dft"}, "notes": ["The cut leaves half of one plane on each side, and a face that ends in a whole plane can have very different values.", "The cut breaks 9.7 Gd–O (2.34 Å) and 4.2 Ba–O (2.53 Å) bonds per nm², for the two new faces together.", "The slab's two sides differ, so its energy and stress are their means, and any pair of numbers is in the order of the terminations.", "The slab is bare and stoichiometric. A learned potential (PET-OMat, with Tb for Gd) chose its cut.", "The remaining notes are on the crystal's structure and ground state.", "The gap in r²SCAN is typically 20 to 30% too narrow, by our tests.", "r²SCAN can choose the wrong magnetic order, or give one to a crystal that really has none."], "caution": "Some of these results are doubtful; see the notes after them.", "structure": {"origin_choice": 2, "cell": {"a": 10.088}, "sites": [["Ba", "8a", 0.125, 0.125, 0.125], ["Gd", "16d", 0.5, 0.5, 0.5], ["O", "32e", 0.2698, 0.2698, 0.2698]], "relaxed_in": "r²SCAN", "starting_structure": "a calculated one from the Open Quantum Materials Database", "slab": {"atoms": 70, "thickness_A": 17.8, "surface_cell": {"a": 7.13, "b": 10.09, "gamma": 90.0}}}, "values": {"mean_surface_energy_J_per_m2": null, "ionisation_energy_eV": null, "electron_affinity_eV": null}, "ground_state": {"method": "r²SCAN", "program": "dft", "energy_above_hull_meV_per_atom": 28, "magnetic_order": "antiferromagnetic"}, "notes_on_the_results": {"notes": ["As cut, the slab has an electric field inside, from a polar cut or from charge that passes between its sides, and it wasn't relaxed. Another termination of this face needn't have one. Such a field tilts a slab's levels, and makes its energy depend on its thickness. So its figures are unreliable, and none is given as a value.", "The remaining notes are on the crystal's structure and ground state.", "The crystal lies 28 meV per atom above another structure of this formula, one from the Materials Project in space group Pnma."], "on_the_method": {"known_error": "None applies, since it gives no value."}}, "run_times": {"this_property": ["The learned potential PET-OMat, first guess at the structure, which DFT may not use (14 atoms): 9 s on 4 vCPUs (AMD EPYC).", "The learned potential PET-OMat, screening and relaxations of candidate slabs, 4 runs (at most 96 atoms): from 45 s (1 face) to 3.5 min (7 faces) on 16 vCPUs, summing to 9.3 min.", "r²SCAN single point, 23 runs (spin-polarised): from 18 s (28 atoms, 28 k-points) to 18 min (70 atoms, 48 k-points, cell with vacuum) on 16 vCPUs, summing to 66 min.", "r²SCAN single point, 3 runs (14 atoms, spin-polarised): from 25 s (42 k-points) to 39 s (72 k-points) on 4 vCPUs (AMD EPYC), summing to 92 s.", "r²SCAN single point, 2 runs (84 atoms, spin-polarised, cell with vacuum): 11 min (40 k-points) and 13 min (64 k-points) on 32 vCPUs (AMD EPYC).", "r²SCAN relaxation in a fixed cell, 6 runs (spin-polarised, cell with vacuum): from 1.8 min (56 atoms, 6 k-points, 8 steps) to 7.2 min (84 atoms, 6 k-points, 11 steps) on 16 vCPUs (AMD EPYC), summing to 25 min.", "r²SCAN single point with band energies, 3 runs (spin-polarised, cell with vacuum): from 3.9 min (84 atoms, 12 k-points, bands at 14 k-points) to 11 min (112 atoms, 6 k-points, bands at 17 k-points) on 16 vCPUs (AMD EPYC), summing to 25 min.", "r²SCAN single point with band energies (14 atoms, 3×3×3 k-mesh, bands at 1 k-point, spin-polarised): 14 s on 4 vCPUs (AMD EPYC).", "HSE06 single point with band energies (14 atoms, 3×3×3 k-mesh, bands at 2 k-points, spin-polarised): 29 s on 16 vCPUs (AMD EPYC).", "HSE06 single point, 3 runs (spin-polarised, cell with vacuum): from 4.5 min (84 atoms, 2 k-points) to 6.7 min (56 atoms, 6 k-points) on 16 vCPUs (AMD EPYC), summing to 17 min.", "Together these used 51 vCPU-hours.", "These runs were for 7 cuts of its faces together."]}}